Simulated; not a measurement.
{"formula": "AgCuAl2Te4", "space_group": "I-42m", "property": "second-order optical susceptibility", "method": {"name": "r²SCAN perturbation theory to third order, for the electrons at low frequency with the ions held, on the structure from r²SCAN+rVV10", "program": "The DFT code, with our own scripts for the figures over directions", "known_error": "In our tests on CdTe, ZnGeP₂, GaAs and ZnO, whose gaps in r²SCAN are under 1.5 eV, the largest entries were 1.2, 1.2, 1.35 and 3.2 times those measured with infrared light (ZnO's by Zu et al., arXiv:2304.14532), and a smaller entry was far rougher."}, "notes": ["The response has local fields but no excitons, and keeps r²SCAN's own gap, which is about 1.1 eV on its k-mesh, though a mesh can miss the band edges.", "d is half of χ⁽²⁾, in Voigt's notation with x, y and z along a, b and c. Symmetry, and Kleinman's at low frequency, gives the entries that aren't listed, and all change sign in the inverted crystal.", "A powder's d is Kurtz and Perry's root mean square over orientations, which ignores phase matching. The largest d is a size, without its sign.", "Copper's filled 3d levels lie too high in r²SCAN, which often makes the gap far too narrow, so the electrons' response may be several times too large.", "A direction in square brackets is a lattice vector's.", "The values leave out spin–orbit coupling.", "The remaining notes are on the crystal's structure and ground state.", "r²SCAN+rVV10 puts Cu's and Ag's filled d levels too high, so such a compound's gap is typically 0.6 to 1.1 eV too narrow, and can close.", "With spin–orbit coupling a gap in r²SCAN+rVV10 is usually too narrow, so it needn't be nearer the real one than the gap without."], "structure": {"cell": {"a": 6.072, "c": 12.382}, "sites": [["Ag", "2a", 0, 0, 0], ["Cu", "2b", 0, 0, 0.5], ["Al", "4d", 0, 0.5, 0.25], ["Te", "8i", 0.2368, 0.2368, 0.3747]], "relaxed_in": "r²SCAN+rVV10", "starting_structure": "a calculated one from the Alexandria database"}, "values": {"powder_d_pm_per_V": 33.4, "largest_d_with_pump_and_harmonic_polarised_alike_pm_per_V": 45.7, "light_polarised_for_that_d": "along [221]", "d_pm_per_V": {"d14": -39.5}, "refractive_indices_for_light_polarised": {"across c": 2.835, "along c": 2.904}, "miller_ratio_pm_per_V": 0.091}, "ground_state": {"method": "r²SCAN+rVV10", "program": "dft", "energy_above_hull_meV_per_atom": 22, "magnetic_order": "none"}, "notes_on_the_results": {"notes": ["Miller's ratio is the powder's d over the cube of the mean linear susceptibility. The run bounds its own numerical error at 0.06 pm/V in an entry of d."]}, "run_times": {"this_property": ["r²SCAN DFPT Raman tensors and χ⁽²⁾ with their ground state (8 atoms, 4×4×4 k-mesh, 9×9×9 k-mesh for the density and further k-points of its own for the field's response): 6.0 min on 16 vCPUs (AMD EPYC)."]}}